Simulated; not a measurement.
{"formula": "Y3Mg3CuAgGa", "space_group": "P-6", "property": "electric field gradients and quadrupole couplings", "method": {"name": "r²SCAN", "program": "dft", "known_error": "In our tests on 74 crystals, 83 quadrupole couplings of various elements lay typically 10% from the measured ones, and within 25% four times in five, though small ones can be far off."}, "caution": "Some of these results are doubtful; see the notes after them.", "structure": {"cell": {"a": 7.364, "c": 4.308}, "sites": [["Y", "3j", 0.4152, 0.0096, 0], ["Mg", "3k", 0.2392, 0.2384, 0.5], ["Cu", "1a", 0, 0, 0], ["Ag", "1d", "1/3", "2/3", 0.5], ["Ga", "1f", "2/3", "1/3", 0.5]], "relaxed_in": "r²SCAN", "starting_structure": "a calculated one from the Open Quantum Materials Database"}, "values": {"sites": null}, "ground_state": {"method": "r²SCAN", "program": "dft", "energy_above_hull_meV_per_atom": 13, "magnetic_order": "none"}, "notes_on_the_results": {"notes": ["The gradients are for atoms at rest. Vzz is the tensor's principal value of largest size, in 10²¹ V/m², and η its asymmetry. C_Q is the size of eQVzz/h, for ⁶³Cu, which has spin 3/2 and Q = −220 mb (Stone, IAEA, INDC(NDS)-0833, 2021). None is given as a value, since a gradient at Cu didn't settle.", "The gradient at Cu didn't settle, since its Vzz of about +0.28 changes by 0.13 on a coarser mesh of k-points.", "Vzz at other sites: Y +4.02 (with η = 0.95, so of unsure sign), Mg +0.28, Ag +0.60, Ga −7.47.", "At another element's site that isn't called unsure, a coarser mesh of k-points may change the gradient by up to a quarter, or by 0.04 × 10²¹ V/m² where it is small."]}, "run_times": {"this_property": ["r²SCAN single point with electric field gradients, 2 runs (9 atoms): 20 s (1,125 k-points) and 23 s (2,299 k-points) on 16 vCPUs (AMD EPYC)."]}}